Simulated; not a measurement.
{"title": "The resistivity that dilute Cl adds to HfAl", "method": "Plane-wave PAW DFT in our DFT code, at 570 eV with a Fermi–Dirac smearing of 0.1 eV. In a small cell of 64 sites, r²SCAN relaxed each defect from one or more shaken starts with no symmetry, and the lowest end was searched for lower electronic and magnetic states in each functional but LAK, which is run without spin, and only where r²SCAN finds no moment. A moment that gains under 0.01 eV is dropped. That form, and up to two within 0.2 eV of it, were then relaxed with their symmetry held in a large cell of 192 sites at the crystal's own lattice, which chose between them. The resistivity is that of a lone defect in the infinite metal, to all orders in the large cell's self-consistent potential (on 3×3×3 k-points), and is averaged over its equivalent sites and orientations. One at.% is one defect for each 100 of the crystal's atoms. At the Hf site, a separate search in that small cell began with the guest in holes beside the empty site, or in the place of an unlike neighbour that had moved onto it. A few of its lowest new ends were further starts, and were ranked in the large cell too. One is taken if it's lower by about 0.02 eV or more. At the Hf site, a lower form of another sort, with the guest well off that site or a host atom off its own, is given separately, as a pair. Its gain is from the final runs, while the energies of the next lowest ends are the relaxations', so the two can differ. PBEsol, RPBE and LAK take the same structure, scaled to their own volume of the crystal. It's the cold, dilute limit, with no phonons, clusters or Kondo effect, and with no spin–orbit coupling unless that is named.", "our tests": "In our r²SCAN tests on about ten symmetric defects in six good metals, a denser mesh or a smearing of 0.04 eV changed the resistivity by at most 2%, and a cell of half the size by at most 4% (or 5% for one very weak scatterer). On 28 impurities' places, about twice as many fresh starts of the same kinds found nothing lower by more than about 0.01 eV, but other kinds of start often did. The functionals' spread is no bound on the error. Every guest between the sites also had a separate search, which began with it in a host atom's place. That found a lower form for about one in twelve, all in compounds, and their records give that form or tell of it. About half of all the guests between the sites also had a wider search in VASP, which led to a form lower than ours for about 4% of them, so some of the rest probably have one too. Where H, B, C, N, O, F, P, S, Cl or Ar stands for a host atom, it was also searched from farther off that site. That found a lower form or pair at about one site in five, as their records say. Other guests had that search only in a few roomy hosts. About 600 of the searched sites also had a wider search in VASP, which led to a still lower form or pair at about 4% of them, so some of the rest probably have one too.", "lab check": "This method passed its lab check on elemental metals. The main method differed from the measured residual resistivities of 67 solutes and vacancies, in 12 elemental metals, by 30% on average, where our limit for passing is 35%. The 6 vacancies were off by a factor of 1.6 on average (5 too high), and the 12 solutes in cobalt by a factor of 1.6 on average (11 too low). The worst was a magnetic solute, too low by a factor of 4.9 in r²SCAN, but within a quarter in three other functionals. The main method differed from 6 less certain values, among them Ru's only two, by a factor of 2.3 on average. We found no measurement for Rh, Ir or a compound.", "host": {"formula": "HfAl", "structure": "CrB type", "space group": "Cmcm (63)", "a, b and c in r²SCAN, Å": [3.251, 10.82, 4.271]}, "defects": [{"defect": "Cl between the sites", "the added resistivity in the dilute limit, in µΩ·cm per at.%, as a mean over directions": {"r²SCAN": 28.4, "PBEsol": 29.0, "RPBE": 28.8, "LAK": 27.7}, "the methods' range, as % of their mean": 5, "that resistivity along each axis, in r²SCAN": {"a": 11.9, "b": 38.8, "c": 34.4}, "that resistivity from the small cell, in r²SCAN": {"relaxed": 27.7, "relaxed, with spin–orbit coupling": 29.0}, "the relaxed defect, in r²SCAN": {"nearest atoms' distances from it, Å (and those of their sites in the perfect crystal)": ["2 Hf at 2.40 (2.16)", "2 Hf at 2.42 (2.27)", "2 Al at 2.47 (2.09)"], "largest move of a host atom, Å": 0.43, "swelling of the crystal at a fixed number of sites, Å³, from the stress": 16.5}, "search": {"starts": 4, "of which ended in this form": 3, "next lowest ends, in r²SCAN": [{"eV higher, in the small cell": 1.0, "nearest atoms": {"Al": 2, "Hf": 3}, "shortest distance, Å": 2.28}]}}, {"defect": "Cl bound to a vacancy on the Hf site", "the added resistivity in the dilute limit, in µΩ·cm per at.%, as a mean over directions": {"r²SCAN": 37.9, "PBEsol": 38.8, "RPBE": 38.5, "LAK": 36.9}, "the methods' range, as % of their mean": 5, "that resistivity along each axis, in r²SCAN": {"a": 17.2, "b": 54.4, "c": 42.2}, "that resistivity from the small cell, in r²SCAN": {"relaxed": 38.0, "with the host's atoms left on their sites": 35.7, "relaxed, with spin–orbit coupling": 39.5}, "the relaxed defect, in r²SCAN": {"nearest atoms' distances from it, Å (and those of their sites in the perfect crystal)": ["1 Al at 2.57 (2.38)", "1 Hf at 2.57 (2.51)", "2 Hf at 2.62 (2.59)", "2 Al at 2.87 (2.82)"], "largest move of a host atom, Å": 0.23, "distance from the site's middle, Å": 1.06, "swelling of the crystal at a fixed number of sites, Å³, from the stress": 3.3}, "search": {"starts": 2, "of which ended in this form": 2}, "doubts": ["Some of these results are doubtful; see the notes after them."], "notes_on_the_results": {"doubts": ["In r²SCAN it's only metastable, since the same atoms are 0.54 eV lower as a pair: Cl at a vacancy of Al, near Al on the Hf site."]}}, {"defect": "Cl bound to a vacancy on the Al site", "the added resistivity in the dilute limit, in µΩ·cm per at.%, as a mean over directions": {"r²SCAN": 25.5, "PBEsol": 26.1, "RPBE": 25.8, "LAK": 24.8}, "the methods' range, as % of their mean": 5, "that resistivity along each axis, in r²SCAN": {"a": 10.7, "b": 32.9, "c": 33.0}, "that resistivity from the small cell, in r²SCAN": {"relaxed": 25.7, "with the host's atoms left on their sites": 20.5, "relaxed, with spin–orbit coupling": 26.9}, "the relaxed defect, in r²SCAN": {"nearest atoms' distances from it, Å (and those of their sites in the perfect crystal)": ["1 Hf at 2.41 (2.10)", "4 Hf at 2.64 (2.69)"], "largest move of a host atom, Å": 0.32, "distance from the site's middle, Å": 0.79, "swelling of the crystal at a fixed number of sites, Å³, from the stress": 3.1}, "search": {"starts": 2, "of which ended in this form": 2}}], "lower pairs": [{"defect": "Cl at a vacancy of Al, near Al on the Hf site", "the added resistivity in the dilute limit, in µΩ·cm per at.%, as a mean over directions": {"r²SCAN": 53.1, "PBEsol": 54.8, "RPBE": 53.7, "LAK": 51.1}, "the methods' range, as % of their mean": 7, "its energy less that of Cl bound to a vacancy on the Hf site, which has the same atoms, eV": {"r²SCAN": -0.54, "PBEsol": -0.57, "RPBE": -0.39}, "that resistivity along each axis, in r²SCAN": {"a": 23.5, "b": 68.7, "c": 67.2}, "that resistivity from the small cell, in r²SCAN": {"relaxed": 54.5, "relaxed, with spin–orbit coupling": 56.1}, "the relaxed defect, in r²SCAN": {"nearest atoms' distances from it, Å (and those of their sites in the perfect crystal)": ["1 Hf at 2.44 (2.18)", "2 Hf at 2.68 (2.60)", "2 Hf at 2.68 (2.81)"], "largest move of a host atom, Å": 3.29, "distance from the site's middle, Å": 3.55, "its distance from the nearest site, which is Al's, Å": 0.74, "host atoms that moved over 1 Å": ["Al by 3.29 Å, to 0.33 Å from the nearest site, which is Hf's"], "swelling of the crystal at a fixed number of sites, Å³, from the stress": -2.3}, "search": {"starts": 3, "of which ended in this form": 1, "next lowest ends, in r²SCAN": [{"eV higher, in the large cell": 0.53, "nearest atoms": {"Hf": 3, "Al": 3}, "shortest distance, Å": 2.57}]}}], "where it sits": {"about": "Each place's energy over the lowest one's, in eV, with any host atom that it replaces returned to the crystal. Vibrations are left out, and this doesn't say how much dissolves. Those of the lower pairs that have a displaced host atom are left out of all this, and can be the lowest near a bound. The energies depend on the host's chemical potentials, and are given at the two outer bounds, where one of its own point defects costs nothing. A compound that forms a second phase first can stop an eV or more short of either. A functional is left out if those defects lack it, or if in it they would form by themselves. A place that is lowest at both bounds is lowest at any composition, and otherwise these don't settle it.", "at the bound that is rich in Hf": {"between the sites": {"r²SCAN": 1.54, "PBEsol": 1.27, "RPBE": 1.47}, "bound to a vacancy on the Hf site": {"r²SCAN": 2.83, "PBEsol": 2.54, "RPBE": 2.41}, "bound to a vacancy on the Al site": {"r²SCAN": 0.0, "PBEsol": 0.0, "RPBE": 0.0}}, "at the bound that is rich in Al": {"between the sites": {"r²SCAN": 0.21, "PBEsol": 0.11, "RPBE": 0.3}, "bound to a vacancy on the Hf site": {"r²SCAN": 0.16, "PBEsol": 0.22, "RPBE": 0.06}, "bound to a vacancy on the Al site": {"r²SCAN": 0.0, "PBEsol": 0.0, "RPBE": 0.0}}, "halfway between those": {"between the sites": {"r²SCAN": 0.87, "PBEsol": 0.69, "RPBE": 0.88}, "bound to a vacancy on the Hf site": {"r²SCAN": 1.49, "PBEsol": 1.38, "RPBE": 1.23}, "bound to a vacancy on the Al site": {"r²SCAN": 0.0, "PBEsol": 0.0, "RPBE": 0.0}}}, "series": ["The resistivity of Cl between the sites in conductors for wiring", "The resistivity of foreign atoms between the sites of HfAl", "The resistivity of Cl in place of an atom in conductors for wiring", "The resistivity of foreign atoms on the Hf site of HfAl", "The resistivity of foreign atoms on the Al site of HfAl", "The resistivity of Cl paired with a vacancy or a displaced atom in conductors for wiring"], "structures, in r²SCAN": {"crystal": {"primitive vectors, Å": [[3.2514, 0.0, 0.0], [0.0, 0.0, 4.271], [1.6257, -5.4098, 0.0]], "atoms, Å": ["Hf 1.6257 -3.6478 1.0678", "Hf 3.2514 -1.762 3.2033", "Al 1.6257 -0.7598 1.0678", "Al 3.2514 -4.6501 3.2033"], "supercell, in primitive vectors": [[4, 2, -2], [-4, 2, 2], [2, -2, 2]]}, "Cl between the sites": {"place in the crystal, Å": [1.626, -3.343, 3.203], "nearest atoms, from there": ["Cl 0 0 0", "Hf 0 -0.349 -2.374", "Hf 0 -0.349 2.374", "Hf 1.729 1.686 0", "Hf -1.729 1.686 0", "Al 2.047 -1.385 0", "Al -2.047 -1.385 0", "Al 0 2.601 -2.153", "Al 0 2.601 2.153", "Hf 0 -3.843 0", "Al -1.643 -2.818 2.14", "Al 1.643 -2.818 -2.14", "Al 1.643 -2.818 2.14", "Al -1.643 -2.818 -2.14", "Hf -3.313 -0.267 2.2", "Hf 3.313 -0.267 -2.2", "Hf 3.313 -0.267 2.2", "Hf -3.313 -0.267 -2.2", "Al 0 4.091 0", "Al -3.323 2.61 2.148", "Al 3.323 2.61 -2.148", "Al 3.323 2.61 2.148", "Al -3.323 2.61 -2.148", "Hf 1.641 1.573 4.259", "Hf 1.641 1.573 -4.259", "Hf -1.641 1.573 4.259", "Hf -1.641 1.573 -4.259"]}, "Cl bound to a vacancy on the Hf site": {"place in the crystal, Å": [1.626, -3.648, 1.068], "nearest atoms, from there": ["Cl 0.825 0.66 0", "Al -1.46 -0.971 -2.087", "Al -1.46 -0.971 2.087", "Al 1.534 -1.058 2.184", "Al 1.534 -1.058 -2.184", "Al -1.521 -2.516 0", "Al 1.531 -2.566 0", "Al -0.194 3.016 0", "Hf -3.265 -0.009 0", "Hf 3.292 -0.046 0", "Hf 1.625 1.935 2.145", "Hf 1.625 1.935 -2.145", "Hf -1.679 1.901 -2.222", "Hf -1.679 1.901 2.222", "Hf 0.006 -3.575 -2.201", "Hf 0.006 -3.575 2.201", "Al -3.189 2.878 0", "Hf 0.003 -0.007 4.329", "Hf 0.003 -0.007 -4.329", "Al 3.347 2.913 0", "Al -0.035 4.419 -2.152", "Al -0.035 4.419 2.152", "Al 0.009 2.886 4.281", "Al 0.009 2.886 -4.281", "Hf -3.219 -3.491 -2.097", "Hf -3.219 -3.491 2.097"]}, "Cl bound to a vacancy on the Al site": {"place in the crystal, Å": [1.626, -0.76, 1.068], "nearest atoms, from there": ["Cl 0 -0.793 0", "Al 0 1.546 -2.104", "Al 0 1.546 2.104", "Hf 1.643 -0.989 2.06", "Hf 1.643 -0.989 -2.06", "Hf -1.643 -0.989 -2.06", "Hf -1.643 -0.989 2.06", "Hf 1.657 2.558 0", "Hf -1.657 2.558 0", "Hf 0 -3.205 0", "Al 3.412 0.011 0", "Al -3.412 0.011 0", "Al 3.244 1.522 2.127", "Al -3.244 1.522 -2.127", "Al -3.244 1.522 2.127", "Al 3.244 1.522 -2.127", "Al 0 -0.001 4.217", "Al 0 -0.001 -4.217", "Hf 3.3 -2.902 0", "Hf -3.3 -2.902 0", "Al 1.674 -3.896 2.127", "Al 1.674 -3.896 -2.127", "Al -1.674 -3.896 -2.127", "Al -1.674 -3.896 2.127", "Hf 0 4.426 -2.133", "Hf 0 4.426 2.133"]}, "Cl at a vacancy of Al, near Al on the Hf site": {"place of the site that lost its atom, Å": [1.626, -3.648, 1.068], "nearest atoms, from there": ["Al -0.001 0.335 0", "Al 1.438 -0.978 2.096", "Al 1.438 -0.978 -2.096", "Al -1.453 -0.952 -2.101", "Al -1.453 -0.952 2.101", "Al -0.022 2.977 0", "Al 1.741 -2.55 0", "Hf 3.176 -0.002 0", "Hf -3.204 -0.001 0", "Hf 1.614 1.903 2.12", "Hf 1.614 1.903 -2.12", "Hf -1.622 1.913 -2.149", "Hf -1.622 1.913 2.149", "Cl -1.448 -3.239 0", "Hf 0.034 -3.585 -2.202", "Hf 0.034 -3.585 2.202", "Al -3.212 2.898 0", "Al 3.249 2.894 0", "Hf -0.006 0.004 4.38", "Hf -0.006 0.004 -4.38", "Al -0.003 4.428 -2.15", "Al -0.003 4.428 2.15", "Hf -3.217 -3.465 -2.003", "Hf -3.217 -3.465 2.003", "Al 0.011 2.891 4.275", "Al 0.011 2.891 -4.275", "Hf -1.619 -5.677 0"]}}, "run_times": ["r²SCAN relaxation of the perfect crystal in our DFT code (4 atoms): 24 s on 8 vCPUs (AMD EPYC).", "r²SCAN relaxations from several starts, without symmetry, in our DFT code, 4 runs (64 to 65 atoms): 575 to 1,746 s each on 16 vCPUs (AMD EPYC, Intel Xeon, Intel Xeon 6975P-C).", "r²SCAN search for lower electronic states in our DFT code, 4 runs (64 to 65 atoms): 569 to 931 s each on 16 vCPUs (AMD EPYC, Intel Xeon, Intel Xeon Platinum 8488C).", "PBEsol stresses of the perfect crystal, for its volume, in our DFT code (4 atoms): 81 s on 8 vCPUs (AMD EPYC).", "PBEsol search for lower electronic states in our DFT code, 4 runs (64 to 65 atoms): 280 to 337 s each on 16 vCPUs (AMD EPYC, Intel Xeon).", "RPBE stresses of the perfect crystal, for its volume, in our DFT code (4 atoms): 79 s on 8 vCPUs (AMD EPYC).", "RPBE search for lower electronic states in our DFT code, 4 runs (64 to 65 atoms): 216 to 840 s each on 16 vCPUs (AMD EPYC, AMD EPYC 9R45, Intel Xeon Platinum 8259CL).", "r²SCAN relaxation in our DFT code, in which at least one calculation stopped for want of memory, 4 runs: 756 to 1,355 s each on 16 vCPUs (AMD EPYC, Intel Xeon, Intel Xeon 6975P-C).", "r²SCAN relaxation in our DFT code, 4 runs (192 to 193 atoms): 33 to 38 s each on one H100.", "r²SCAN residual resistivity in our DFT code, 8 runs (64 to 193 atoms): 134 to 1,099 s each on 16 vCPUs (AMD EPYC, AMD EPYC 9755, Intel Xeon, Intel Xeon 6975P-C).", "PBEsol residual resistivity in our DFT code, in which at least one calculation stopped for want of memory, 4 runs: 297 to 710 s each on 16 vCPUs (AMD EPYC, AMD EPYC 9755, Intel Xeon 6975P-C).", "PBEsol residual resistivity in our DFT code, 4 runs (192 to 193 atoms): 28 to 32 s each on one H100.", "RPBE residual resistivity in our DFT code, in which at least one calculation stopped for want of memory, 4 runs: 140 to 495 s each on 16 vCPUs (AMD EPYC, AMD EPYC 9755, Intel Xeon, Intel Xeon 6975P-C).", "RPBE residual resistivity in our DFT code, 4 runs (192 to 193 atoms): 30 to 31 s each on one H100.", "LAK stresses of the perfect crystal, for its volume, in our DFT code (4 atoms): 68 s on 8 vCPUs (AMD EPYC).", "LAK residual resistivity in our DFT code, in which at least one calculation stopped for want of memory, 4 runs: 80 to 326 s each on 16 vCPUs (AMD EPYC, Intel Xeon).", "LAK residual resistivity in our DFT code, 4 runs (192 to 193 atoms): 32 to 41 s each on one H100.", "r²SCAN+SOC residual resistivity in our DFT code, in which at least one calculation stopped for want of memory, 4 runs: 87 to 649 s each on 16 vCPUs (AMD EPYC).", "r²SCAN+SOC residual resistivity in our DFT code, 4 runs (64 to 65 atoms): 33 to 43 s each on one H100.", "r²SCAN single point on the perfect supercell in our DFT code, 2 runs (64 to 192 atoms): 29 to 251 s each on 16 vCPUs (AMD EPYC, AMD EPYC 9755).", "PBEsol single point on the perfect supercell in our DFT code (192 atoms): 100 s on 16 vCPUs (Intel Xeon 6975P-C).", "RPBE single point on the perfect supercell in our DFT code (192 atoms): 181 s on 16 vCPUs (AMD EPYC 9755).", "r²SCAN stresses of the perfect crystal, for its volume, in our DFT code (4 atoms): 77 s on 8 vCPUs (AMD EPYC).", "r²SCAN residual resistivity in our DFT code, in which at least one calculation stopped for want of memory, 2 runs: 324 to 599 s each on 16 vCPUs (AMD EPYC, Intel Xeon 6975P-C).", "r²SCAN residual resistivity in our DFT code, 2 runs (192 atoms): 35 to 51 s each on one H100."]}